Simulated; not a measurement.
{"formula": "Ba4PbTi3O12", "space_group": "Im-3m", "property": "electric field gradients and quadrupole couplings", "method": {"name": "r²SCAN", "program": "dft", "known_error": "In our tests on 74 crystals, 83 quadrupole couplings of various elements lay typically 10% from the measured ones, and within 25% four times in five, though small ones can be far off."}, "notes": ["The gradients are for atoms at rest. Vzz is the tensor's principal value of largest size. A coupling is the size of eQVzz/h, for the isotope's tabulated quadrupole moment Q (Stone, IAEA, INDC(NDS)-0833, 2021). A site's number counts its element's sites in the structure's order.", "Spin–orbit coupling is left out, which can move the gradients at and beside Pb. In our tests it moved some heavy elements' by next to nothing, and Bi's in Bi₂Se₃ by over half.", "The remaining notes are on the crystal's structure and ground state.", "The gap in r²SCAN is typically 20 to 30% too narrow, by our tests."], "values": {"sites": {"Ba": {"Vzz_1e21_V_per_m2": 5.5, "asymmetry": 0.0, "isotope": "137Ba", "quadrupole_coupling_size_MHz": 31.4, "highest_NQR_line_MHz": 15.7}, "Pb": {"Vzz_1e21_V_per_m2": 0.0}, "Ti": {"Vzz_1e21_V_per_m2": -2.79, "asymmetry": 0.0, "Vzz_axis": "along ⟨100⟩ (towards a neighbouring O)", "isotope": "49Ti", "quadrupole_coupling_size_MHz": 16.6, "highest_NQR_line_MHz": 3.57}, "O1": {"Vzz_1e21_V_per_m2": 3.31, "asymmetry": 0.0, "isotope": "17O", "quadrupole_coupling_size_MHz": 2.05, "highest_NQR_line_MHz": 0.615}, "O2": {"Vzz_1e21_V_per_m2": 7.56, "asymmetry": 0.0, "isotope": "17O", "quadrupole_coupling_size_MHz": 4.68, "highest_NQR_line_MHz": 1.4}}}, "structure": {"cell": {"a": 8.13}, "sites": [["Ba", "8c", 0.25, 0.25, 0.25], ["Pb", "2a", 0, 0, 0], ["Ti", "6b", 0, 0.5, 0.5], ["O", "12d", 0.25, 0, 0.5], ["O", "12e", 0.2628, 0, 0]], "relaxed_in": "r²SCAN", "starting_structure": "a calculated one from the Alexandria database"}, "ground_state": {"method": "r²SCAN", "program": "dft", "energy_above_hull_meV_per_atom": 20, "magnetic_order": "none"}, "notes_on_the_results": {"notes": ["Among the atoms of Ti, Vzz lies along 3 different directions."]}, "run_times": {"this_property": ["r²SCAN single point with electric field gradients (20 atoms, 6×6×6 k-mesh): 12 s on 4 vCPUs (Intel Xeon)."]}}